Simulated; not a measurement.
{"formula": "La6Rh4Pd", "space_group": "I-42m", "property": "plasma frequency and Fermi velocity", "method": {"name": "r²SCAN", "program": "The DFT code and BoltzTraP2 26.3.1", "known_error": "In our tests on 28 metals, its plasma frequencies missed the measured ones by 13% in the median and were mostly too high, most of all in the magnets Fe and FeSn, at 1.7 and 2.6 times the measured."}, "notes": ["BoltzTraP2 interpolated the bands from 525 irreducible k-points. The sums over the Fermi surface are at 300 K, without spin–orbit coupling. The plasma frequency is Drude's, unscreened. All electrons are taken to have one mean free path λ, which isn't calculated. Correlations that make electrons heavier are left out."], "structure": {"cell": {"a": 5.818, "c": 16.627}, "sites": [["La", "4c", 0, 0.5, 0], ["La", "8i", 0.2334, 0.2334, 0.3225], ["Rh", "8i", 0.225, 0.225, 0.1405], ["Pd", "2a", 0, 0, 0]], "relaxed_in": "r²SCAN", "starting_structure": "a calculated one from the Alexandria database"}, "values": {"plasma_frequency_eV": 2.92, "rms_fermi_velocity_1e5_m_per_s": 3.73, "resistivity_times_mean_free_path_1e-16_ohm_m2": 23.2, "lowest_plasma_frequency_eV": 2.51, "highest_plasma_frequency_eV": 3.1, "resistivity_times_mean_free_path_along_best_axis_1e-16_ohm_m2": 21.0, "resistivity_times_mean_free_path_along_worst_axis_1e-16_ohm_m2": 29.3}, "ground_state": {"method": "r²SCAN", "program": "dft", "energy_above_hull_meV_per_atom": 88, "magnetic_order": "none"}, "notes_on_the_results": {"notes": ["The plasma frequency is 3.10 eV in the ab plane and 2.51 along c, with a root mean square of 2.92. On their own k-mesh, these sums have 0.60 states per eV and atom at the Fermi level.", "The resistivity times λ is 21.0 × 10⁻¹⁶ Ω m² in the ab plane and 29.3 along c, with a harmonic mean of 23.2."]}, "run_times": {"this_property": ["r²SCAN single point with band energies (11 atoms, 147 k-points, bands at 34 k-points): 31 s on 4 vCPUs (Intel Xeon).", "r²SCAN single point with band energies, 6 runs (11 atoms, 147 k-points): from 14 s (bands at 87 k-points) to 2.2 min (bands at 525 k-points) on 16 vCPUs, summing to 6.0 min.", "BoltzTraP2, band interpolation and Boltzmann transport, 4 runs (11 atoms, 6 bands): from 3 s (34 irreducible k-points) to 5 s (525 irreducible k-points) on 4 vCPUs (AMD EPYC), summing to 14 s.", "Together these used 98 vCPU-minutes."]}}